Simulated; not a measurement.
{"formula": "BaYAuTe3", "space_group": "Pnma", "property": "orbital make-up of the electronic states", "method": {"name": "r²SCAN+rVV10, with Löwdin's projections of the states", "program": "our DFT code", "known_error": "In our tests on 61 crystals, our DFT code and VASP agreed within 0.05 eV on a centre and 1 point on a share nine times in ten, but another choice of orbitals often changes a share by 10 to 60% of itself, and typically moves a centre by 0.1 eV, or by 0.3 for an early metal's d and 0.7 for a metal's p."}, "notes": ["Our DFT code projects the states on free atoms' orbitals, made orthogonal by Löwdin's method, and our own script averages over energy, so counts and shares are approximate.", "A shell's centre is the mean energy of the middle 80% of its filled states, over all its element's atoms, and its marks are the means around their 10% and 90% points. Its count includes its share of the bonds, so a formally empty shell has one too.", "Energies are from the valence-band top, and states are counted down to −12 eV, or −17 for Ba 5p, Y 4d, Te 5s and Te 5p. A shell may have gaps between its marks, so its centre is a mean and needn't be a level. Weight in a distant band can pull a mark far out, and the centre too.", "The shares of the highest filled and the lowest empty state are means over any states that are degenerate with them. Those within 0.3 eV can differ, since a flatter band nearby can outweigh that state.", "The rest of the states lies in shells that aren't named, such as most elements' outer s, or in no orbital, as between the atoms. Most metals' empty p shells aren't projected on, so their neighbours' counts and shares take in part of that weight.", "The empty d shell of Ba is projected on for the shares, and not for the counts.", "The d shells of Ba and Y are wide enough to take in part of the neighbours' states, so their weight in the filled states can be too high.", "These states are calculated without spin–orbit coupling, which would split Au 5d, Ba 5p and Te 5p.", "The remaining notes are on the crystal's structure and ground state.", "Without spin–orbit coupling, a narrow gap in r²SCAN+rVV10 of a compound of Sb, Te, Hg or Tl can be too wide as well as too narrow.", "With spin–orbit coupling a gap in r²SCAN+rVV10 is usually too narrow, so it needn't be nearer the real one than the gap without."], "caution": "The crystal's structure or ground state is in some doubt; see the notes after the results.", "structure": {"cell": {"a": 11.465, "b": 4.448, "c": 14.9}, "sites": [["Ba", "4c", 0.234, 0.25, 0.0078], ["Y", "4c", 0.4791, 0.25, 0.2468], ["Au", "4c", 0.248, 0.25, 0.7155], ["Te", "4c", 0.061, 0.25, 0.604], ["Te", "4c", 0.2324, 0.25, 0.329], ["Te", "4c", 0.4577, 0.25, 0.6156]], "relaxed_in": "r²SCAN+rVV10", "starting_structure": "a calculated one from the Open Quantum Materials Database"}, "values": {"filled_shells": {"Ba 5p": {"electrons_per_atom": 6.0, "centre_eV": -13.82, "lower_mark_eV": -14.0, "upper_mark_eV": -13.2}, "Y 4d": {"electrons_per_atom": 1.9, "centre_eV": null, "lower_mark_eV": null, "upper_mark_eV": -1.3}, "Au 5d": {"electrons_per_atom": 9.8, "centre_eV": -4.32, "lower_mark_eV": -5.1, "upper_mark_eV": -2.0}, "Te 5s": {"electrons_per_atom": 1.8, "centre_eV": -11.19, "lower_mark_eV": -11.8, "upper_mark_eV": -9.0}, "Te 5p": {"electrons_per_atom": 4.8, "centre_eV": -2.66, "lower_mark_eV": -4.9, "upper_mark_eV": -1.0}}, "shares_within_0.3_eV_of_the_valence_band_top_percent": {"Te 5p": 78, "Au 5d": 14, "Ba 5d": 3, "Y 4d": 3, "the rest": 2}, "shares_within_0.3_eV_of_the_conduction_band_bottom_percent": {"Y 4d": 54, "Ba 5d": 29, "Te 5p": 6, "Au 5d": 2, "Te 5s": 1, "the rest": 7}, "shares_of_the_highest_filled_state_percent": {"Te 5p": 83, "Au 5d": 13, "Ba 5d": 2, "Y 4d": 1, "the rest": 2}, "shares_of_the_lowest_empty_state_percent": {"Y 4d": 54, "Ba 5d": 29, "Te 5p": 5, "Au 5d": 4, "Te 5s": 1, "the rest": 7}}, "ground_state": {"method": "r²SCAN+rVV10", "program": "our DFT code", "energy_above_hull_meV_per_atom": 0, "magnetic_order": "none"}, "notes_on_the_results": {"notes": ["Part of Y 4d lies far down, among the s bands, which pull its lower mark down to −9.4 eV, and can pull its centre too, which comes out at −3.16 eV, so neither is given as a value.", "The highest energy at which Ba 5p holds most of the states is −13.60 eV, and the next band begins 1.45 eV above that.", "The remaining notes are on the crystal's structure and ground state.", "The ground state's band edges weren't searched for again with spin–orbit coupling, so its gap with that may be too wide."]}, "run_times": {"this_property": ["Our DFT code, r²SCAN+rVV10 single point with density of states, 2 runs (24 atoms, 63 k-points, 260-point k-mesh for the density of states): 2.5 to 2.6 min each on 16 vCPUs (Intel Xeon).", "Of these, the runs added for the analysis of the shells (methods run: r²SCAN+rVV10) used 41 vCPU-minutes.", "Of these, the runs added for the analysis of the band edges (methods run: r²SCAN+rVV10) used 41 vCPU-minutes.", "A calculation may also rest on runs that weren't added for it."]}}